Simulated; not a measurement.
{"material": "amorphous Al₀.₆Si₀.₄O₁.₀₃N₀.₄₄ on GaN", "family": "amorphous insulators on GaN and silicon carbide", "design": {"channel": "GaN", "host": "Al", "guest": "Si", "share": 0.4, "nitrogen": 0.3}, "what": "one periodic stack of amorphous Al₀.₆Si₀.₄O₁.₀₃N₀.₄₄ and GaN(0001), with two interfaces", "formula": "Al33Ga120H18N147O62Si22", "method": "Quenched from the melt with the learned potential PET-MAD, and partly relaxed in r²SCAN with the channel's inner planes held. The barriers use this stack's line-up, HSE06 edges for the channel, and dielectric-dependent PBE0 edges for the vibrating glass. The channel is two mirrored halves, whose backs are capped with hydrogen and face each other across a gap.", "check_against_measurements": {"summary": "Barriers for holes were compared with 18 photoemission values from three groups, mostly of simple oxides on GaN. A change of insulator within one group's values was 0.63 eV off, against 1.03 eV for predicting no change, but among the metal oxides alone it was hardly better than predicting no change. Barriers for electrons failed the same check (1.6 eV off, no better than no change), and oxynitrides, the interface's own dipole and the other properties are unchecked.", "properties": {"barrier for holes": {"bar": "missed, with an error in a change of 0.63 eV, where 0.5 was allowed and predicting no change gives 1.03", "least_change_taken_as_resolved": "0.65 eV"}}, "failed": {"barrier for electrons": "an error in a change of 1.63 eV, against a bar of 0.50 and 1.60 for predicting no change"}}, "known_limit": "Against 12 measured cases on GaN and SiC, ten of this method's conduction edges were within about 0.8 eV, as often high as low. MgO's was about 3 eV too low, and that of an oxide of Al and Ti 1.5 eV too high. So a change in the barrier for electrons between insulators was no better than predicting none.", "caveats": ["By our own rule, a cell is partly crystallised if its cations' strongest Bragg peak is over half a perfect crystal's. Glassy ones have 0.15 to 0.4 of it, and some lie between.", "The hybrid's gaps of these glasses can miss those of real films by about 2 eV either way. Silica's is 9.9 eV against a measured 8.9 (Afanas'ev and Stesmans, 2000), and MgO's barriers on GaN are 2.3 eV for holes and 0.1 for electrons, against a measured 1.2 and 2.8 (Supardan and colleagues, 2019)."], "against_photoemission": "This very pair wasn't compared. In the check's Al₂O₃ on GaN, the insulator's conduction edge over the channel's valence edge is 0.13 eV above the median of 3 series of measurements (whose values span 0.8 eV), and the barrier for holes is within 0.1 eV of the median of 2 series of measurements (whose values span 0.8 eV). In the check's Al₀.₆₄Ti₀.₃₆O₁.₆₈ on GaN, the insulator's conduction edge over the channel's valence edge is 1.55 eV above one group's measured value, and the barrier for holes is 0.66 eV above one group's measured value. Nitrogen moves the valence edge, and this design may miss by another amount.", "quench_ps": 14.1, "partly_crystallised": false, "strongest_bragg_peak_of_the_cations": 0.209, "barriers_ev": {"electrons": 2.509, "holes": 0.635}, "r2scan_gap_at_one_k_point_ev": 0.947, "largest_force_left_ev_angstrom": 0.06, "structure_from_learned_potential": {"lattice_angstrom": [[9.567, 5.524, 0.0], [-9.567, 5.524, 0.0], [0.0, 0.0, 47.069]], "sites_fractional": [["Ga", 0.9932, 0.4817, 0.5958], ["Ga", 0.1592, 0.8248, 0.5937], ["Ga", 0.0056, 0.0002, 0.5959], ["Ga", 0.1698, 0.3294, 0.5962], ["Ga", 0.3276, 0.6533, 0.5992], ["Ga", 0.3356, 0.1683, 0.5967], ["Ga", 0.5055, 0.4998, 0.5968], ["Ga", 0.667, 0.8304, 0.5937], ["Ga", 0.4942, 0.9888, 0.5951], ["Ga", 0.666, 0.3292, 0.5953], ["Ga", 0.8327, 0.6675, 0.5945], ["Ga", 0.8271, 0.1648, 0.6012], ["N", 0.1603, 0.6563, 0.583], ["N", 0.3297, 0.9961, 0.5839], ["N", 0.1716, 0.1669, 0.5818], ["N", 0.3367, 0.4955, 0.5831], ["N", 0.4947, 0.8228, 0.582], ["N", 0.5022, 0.3306, 0.582], ["N", 0.6682, 0.6662, 0.5812], ["N", 0.8362, 0.0012, 0.584], ["N", 0.6617, 0.1605, 0.5833], ["N", 0.8325, 0.4983, 0.5835], ["N", 0.998, 0.8298, 0.5807], ["N", 0.0019, 0.322, 0.5819], ["Ga", 0.1663, 0.6645, 0.5413], ["Ga", 0.3332, 0.0005, 0.5411], ["Ga", 0.1675, 0.1673, 0.5408], ["Ga", 0.3338, 0.4997, 0.5416], ["Ga", 0.4987, 0.8311, 0.5408], ["Ga", 0.5002, 0.3332, 0.5409], ["Ga", 0.6664, 0.6663, 0.5402], ["Ga", 0.8345, 0.0016, 0.5418], ["Ga", 0.6671, 0.1659, 0.5414], ["Ga", 0.8336, 0.5001, 0.541], ["Ga", 0.9996, 0.8334, 0.54], ["Ga", 0.0003, 0.331, 0.541], ["N", 0.0, 0.5, 0.5273], ["N", 0.1667, 0.8333, 0.5273], ["N", 0.0, 0.0, 0.5273], ["N", 0.1667, 0.3333, 0.5273], ["N", 0.3333, 0.6667, 0.5273], ["N", 0.3333, 0.1667, 0.5273], ["N", 0.5, 0.5, 0.5273], ["N", 0.6667, 0.8333, 0.5273], ["N", 0.5, 0.0, 0.5273], ["N", 0.6667, 0.3333, 0.5273], ["N", 0.8333, 0.6667, 0.5273], ["N", 0.8333, 0.1667, 0.5273], ["Ga", 0.0, 0.5, 0.4857], ["Ga", 0.1667, 0.8333, 0.4857], ["Ga", 0.0, 0.0, 0.4857], ["Ga", 0.1667, 0.3333, 0.4857], ["Ga", 0.3333, 0.6667, 0.4857], ["Ga", 0.3333, 0.1667, 0.4857], ["Ga", 0.5, 0.5, 0.4857], ["Ga", 0.6667, 0.8333, 0.4857], ["Ga", 0.5, 0.0, 0.4857], ["Ga", 0.6667, 0.3333, 0.4857], ["Ga", 0.8333, 0.6667, 0.4857], ["Ga", 0.8333, 0.1667, 0.4857], ["N", 0.1667, 0.6667, 0.4721], ["N", 0.3333, 1.0, 0.4721], ["N", 0.1667, 0.1667, 0.4721], ["N", 0.3333, 0.5, 0.4721], ["N", 0.5, 0.8333, 0.4721], ["N", 0.5, 0.3333, 0.4721], ["N", 0.6667, 0.6667, 0.4721], ["N", 0.8333, 1.0, 0.4721], ["N", 0.6667, 0.1667, 0.4721], ["N", 0.8333, 0.5, 0.4721], ["N", 0.0, 0.8333, 0.4721], ["N", 1.0, 0.3333, 0.4721], ["Ga", 0.1667, 0.6667, 0.4306], ["Ga", 0.3333, 1.0, 0.4306], ["Ga", 0.1667, 0.1667, 0.4306], ["Ga", 0.3333, 0.5, 0.4306], ["Ga", 0.5, 0.8333, 0.4306], ["Ga", 0.5, 0.3333, 0.4306], ["Ga", 0.6667, 0.6667, 0.4306], ["Ga", 0.8333, 1.0, 0.4306], ["Ga", 0.6667, 0.1667, 0.4306], ["Ga", 0.8333, 0.5, 0.4306], ["Ga", 0.0, 0.8333, 0.4306], ["Ga", 1.0, 0.3333, 0.4306], ["N", 0.0, 0.5, 0.417], ["N", 0.1667, 0.8333, 0.417], ["N", 0.0, 0.0, 0.417], ["N", 0.1667, 0.3333, 0.417], ["N", 0.3333, 0.6667, 0.417], ["N", 0.3333, 0.1667, 0.417], ["N", 0.5, 0.5, 0.417], ["N", 0.6667, 0.8333, 0.417], ["N", 0.5, 0.0, 0.417], ["N", 0.6667, 0.3333, 0.417], ["N", 0.8333, 0.6667, 0.417], ["N", 0.8333, 0.1667, 0.417], ["Ga", 0.0, 0.5, 0.3754], ["Ga", 0.1667, 0.8333, 0.3754], ["Ga", 0.0, 0.0, 0.3754], ["Ga", 0.1667, 0.3333, 0.3754], ["Ga", 0.3333, 0.6667, 0.3754], ["Ga", 0.3333, 0.1667, 0.3754], ["Ga", 0.5, 0.5, 0.3754], ["Ga", 0.6667, 0.8333, 0.3754], ["Ga", 0.5, 0.0, 0.3754], ["Ga", 0.6667, 0.3333, 0.3754], ["Ga", 0.8333, 0.6667, 0.3754], ["Ga", 0.8333, 0.1667, 0.3754], ["N", 0.1667, 0.6667, 0.3618], ["N", 0.3333, 1.0, 0.3618], ["N", 0.1667, 0.1667, 0.3618], ["N", 0.3333, 0.5, 0.3618], ["N", 0.5, 0.8333, 0.3618], ["N", 0.5, 0.3333, 0.3618], ["N", 0.6667, 0.6667, 0.3618], ["N", 0.8333, 1.0, 0.3618], ["N", 0.6667, 0.1667, 0.3618], ["N", 0.8333, 0.5, 0.3618], ["N", 0.0, 0.8333, 0.3618], ["N", 1.0, 0.3333, 0.3618], ["H", 0.3333, 1.0, 0.3401], ["H", 0.1667, 0.1667, 0.3401], ["H", 0.3333, 0.5, 0.3401], ["H", 0.5, 0.8333, 0.3401], ["H", 0.6667, 0.6667, 0.3401], ["H", 0.6667, 0.1667, 0.3401], ["H", 0.8333, 0.5, 0.3401], ["H", 0.0, 0.8333, 0.3401], ["H", 1.0, 0.3333, 0.3401], ["Ga", 0.0057, 0.5089, 0.0023], ["Ga", 0.1671, 0.8403, 0.0006], ["Ga", 0.0055, 0.0064, 0.9998], ["Ga", 0.1631, 0.34, 0.0014], ["Ga", 0.3399, 0.6773, 0.0028], ["Ga", 0.3379, 0.1773, 0.0008], ["Ga", 0.5078, 0.5067, 0.9999], ["Ga", 0.6725, 0.8424, 0.9974], ["Ga", 0.5043, 0.0083, 0.001], ["Ga", 0.6664, 0.3378, 0.9983], ["Ga", 0.842, 0.6782, 0.0012], ["Ga", 0.8321, 0.1742, 0.002], ["N", 0.1717, 0.6742, 0.0153], ["N", 0.3354, 0.0087, 0.013], ["N", 0.1712, 0.1769, 0.0138], ["N", 0.3377, 0.5049, 0.0117], ["N", 0.5077, 0.8412, 0.0146], ["N", 0.5043, 0.3414, 0.0139], ["N", 0.6707, 0.6737, 0.0129], ["N", 0.8373, 0.0076, 0.0124], ["N", 0.6687, 0.1766, 0.0152], ["N", 0.8345, 0.5054, 0.012], ["N", 0.0024, 0.8411, 0.0157], ["N", 0.9996, 0.3393, 0.0151], ["Ga", 0.1673, 0.668, 0.056], ["Ga", 0.3336, 0.0008, 0.055], ["Ga", 0.167, 0.1672, 0.0553], ["Ga", 0.3343, 0.5004, 0.055], ["Ga", 0.5022, 0.835, 0.0555], ["Ga", 0.5011, 0.3343, 0.0553], ["Ga", 0.6672, 0.6682, 0.0548], ["Ga", 0.8336, 0.0001, 0.0546], ["Ga", 0.6667, 0.168, 0.0558], ["Ga", 0.8326, 0.5001, 0.0548], ["Ga", 0.0005, 0.8343, 0.056], ["Ga", 0.9997, 0.3336, 0.0561], ["N", 0.0, 0.5, 0.0688], ["N", 0.1667, 0.8333, 0.0688], ["N", 0.0, 0.0, 0.0688], ["N", 0.1667, 0.3333, 0.0688], ["N", 0.3333, 0.6667, 0.0688], ["N", 0.3333, 0.1667, 0.0688], ["N", 0.5, 0.5, 0.0688], ["N", 0.6667, 0.8333, 0.0688], ["N", 0.5, 0.0, 0.0688], ["N", 0.6667, 0.3333, 0.0688], ["N", 0.8333, 0.6667, 0.0688], ["N", 0.8333, 0.1667, 0.0688], ["Ga", 0.0, 0.5, 0.1104], ["Ga", 0.1667, 0.8333, 0.1104], ["Ga", 0.0, 0.0, 0.1104], ["Ga", 0.1667, 0.3333, 0.1104], ["Ga", 0.3333, 0.6667, 0.1104], ["Ga", 0.3333, 0.1667, 0.1104], ["Ga", 0.5, 0.5, 0.1104], ["Ga", 0.6667, 0.8333, 0.1104], ["Ga", 0.5, 0.0, 0.1104], ["Ga", 0.6667, 0.3333, 0.1104], ["Ga", 0.8333, 0.6667, 0.1104], ["Ga", 0.8333, 0.1667, 0.1104], ["N", 0.1667, 0.6667, 0.124], ["N", 0.3333, 1.0, 0.124], ["N", 0.1667, 0.1667, 0.124], ["N", 0.3333, 0.5, 0.124], ["N", 0.5, 0.8333, 0.124], ["N", 0.5, 0.3333, 0.124], ["N", 0.6667, 0.6667, 0.124], ["N", 0.8333, 1.0, 0.124], ["N", 0.6667, 0.1667, 0.124], ["N", 0.8333, 0.5, 0.124], ["N", 0.0, 0.8333, 0.124], ["N", 1.0, 0.3333, 0.124], ["Ga", 0.1667, 0.6667, 0.1655], ["Ga", 0.3333, 1.0, 0.1655], ["Ga", 0.1667, 0.1667, 0.1655], ["Ga", 0.3333, 0.5, 0.1655], ["Ga", 0.5, 0.8333, 0.1655], ["Ga", 0.5, 0.3333, 0.1655], ["Ga", 0.6667, 0.6667, 0.1655], ["Ga", 0.8333, 1.0, 0.1655], ["Ga", 0.6667, 0.1667, 0.1655], ["Ga", 0.8333, 0.5, 0.1655], ["Ga", 0.0, 0.8333, 0.1655], ["Ga", 1.0, 0.3333, 0.1655], ["N", 0.0, 0.5, 0.1791], ["N", 0.1667, 0.8333, 0.1791], ["N", 0.0, 0.0, 0.1791], ["N", 0.1667, 0.3333, 0.1791], ["N", 0.3333, 0.6667, 0.1791], ["N", 0.3333, 0.1667, 0.1791], ["N", 0.5, 0.5, 0.1791], ["N", 0.6667, 0.8333, 0.1791], ["N", 0.5, 0.0, 0.1791], ["N", 0.6667, 0.3333, 0.1791], ["N", 0.8333, 0.6667, 0.1791], ["N", 0.8333, 0.1667, 0.1791], ["Ga", 0.0, 0.5, 0.2207], ["Ga", 0.1667, 0.8333, 0.2207], ["Ga", 0.0, 0.0, 0.2207], ["Ga", 0.1667, 0.3333, 0.2207], ["Ga", 0.3333, 0.6667, 0.2207], ["Ga", 0.3333, 0.1667, 0.2207], ["Ga", 0.5, 0.5, 0.2207], ["Ga", 0.6667, 0.8333, 0.2207], ["Ga", 0.5, 0.0, 0.2207], ["Ga", 0.6667, 0.3333, 0.2207], ["Ga", 0.8333, 0.6667, 0.2207], ["Ga", 0.8333, 0.1667, 0.2207], ["N", 0.1667, 0.6667, 0.2343], ["N", 0.3333, 1.0, 0.2343], ["N", 0.1667, 0.1667, 0.2343], ["N", 0.3333, 0.5, 0.2343], ["N", 0.5, 0.8333, 0.2343], ["N", 0.5, 0.3333, 0.2343], ["N", 0.6667, 0.6667, 0.2343], ["N", 0.8333, 1.0, 0.2343], ["N", 0.6667, 0.1667, 0.2343], ["N", 0.8333, 0.5, 0.2343], ["N", 0.0, 0.8333, 0.2343], ["N", 1.0, 0.3333, 0.2343], ["H", 0.3333, 1.0, 0.256], ["H", 0.1667, 0.1667, 0.256], ["H", 0.3333, 0.5, 0.256], ["H", 0.5, 0.8333, 0.256], ["H", 0.6667, 0.6667, 0.256], ["H", 0.6667, 0.1667, 0.256], ["H", 0.8333, 0.5, 0.256], ["H", 0.0, 0.8333, 0.256], ["H", 1.0, 0.3333, 0.256], ["O", 0.3165, 0.944, 0.9066], ["O", 0.3832, 0.6621, 0.705], ["Si", 0.4337, 0.824, 0.7007], ["N", 0.3325, 0.424, 0.6906], ["O", 0.3447, 0.3474, 0.8553], ["O", 0.6408, 0.8052, 0.6348], ["Al", 0.0487, 0.9938, 0.6966], ["Al", 0.6722, 0.177, 0.712], ["Al", 0.0464, 0.7096, 0.8371], ["O", 0.5157, 0.0939, 0.8671], ["N", 0.9358, 0.3565, 0.9095], ["O", 0.122, 0.0442, 0.7716], ["N", 0.2392, 0.0894, 0.6873], ["Al", 0.7165, 0.7359, 0.8379], ["Si", 0.8418, 0.186, 0.8977], ["O", 0.0479, 0.5107, 0.9636], ["Si", 0.8072, 0.3525, 0.6544], ["Al", 0.4889, 0.0014, 0.8977], ["O", 0.8255, 0.2247, 0.9628], ["Al", 0.2825, 0.0902, 0.7579], ["N", 0.5331, 0.5164, 0.7355], ["N", 0.5231, 0.8552, 0.9097], ["Al", 0.7028, 0.6796, 0.7296], ["O", 0.7294, 0.0715, 0.6355], ["N", 0.1278, 0.8014, 0.9622], ["Al", 0.6822, 0.6768, 0.6519], ["N", 0.6353, 0.116, 0.8176], ["O", 0.8553, 0.723, 0.9612], ["Si", 0.6042, 0.9269, 0.6467], ["O", 0.3417, 0.2519, 0.7399], ["Si", 0.9566, 0.4436, 0.6955], ["O", 0.6292, 0.9459, 0.7791], ["N", 0.559, 0.5093, 0.6348], ["O", 0.6751, 0.1415, 0.9148], ["Si", 0.1981, 0.0418, 0.8414], ["O", 0.7329, 0.6579, 0.8077], ["Al", 0.2757, 0.7791, 0.6498], ["O", 0.4979, 0.1136, 0.7013], ["Al", 0.9183, 0.1373, 0.7089], ["N", 0.6511, 0.8153, 0.9571], ["Si", 0.0201, 0.8524, 0.9486], ["N", 0.4774, 0.8896, 0.734], ["Al", 0.1704, 0.1878, 0.9499], ["N", 0.5251, 0.3624, 0.6852], ["Al", 0.5047, 0.8471, 0.9492], ["N", 0.4861, 0.3407, 0.9074], ["Si", 0.8381, 0.4114, 0.7531], ["N", 0.064, 0.9991, 0.633], ["N", 0.1283, 0.1254, 0.8252], ["Si", 0.3237, 0.7177, 0.8346], ["Al", 0.1651, 0.1603, 0.6531], ["O", 0.0794, 0.2586, 0.7881], ["O", 0.168, 0.8862, 0.8383], ["N", 0.0129, 0.8563, 0.9117], ["O", 0.175, 0.3156, 0.6368], ["O", 0.3758, 0.0288, 0.7796], ["Al", 0.8901, 0.4745, 0.8885], ["N", 0.6266, 0.3021, 0.9577], ["Si", 0.62, 0.9568, 0.8129], ["Al", 0.087, 0.6161, 0.7868], ["Al", 0.7096, 0.8887, 0.9154], ["O", 0.8899, 0.3458, 0.6261], ["Al", 0.6778, 0.2032, 0.8517], ["O", 0.217, 0.7269, 0.7662], ["O", 0.8155, 0.1874, 0.8647], ["O", 0.9696, 0.668, 0.8026], ["Al", 0.3402, 0.8855, 0.7551], ["O", 0.0252, 0.1291, 0.6802], ["Si", 0.5215, 0.5081, 0.698], ["Si", 0.8818, 0.7266, 0.8909], ["Al", 0.034, 0.0349, 0.8998], ["O", 0.7032, 0.8312, 0.7431], ["Al", 0.1781, 0.7925, 0.8927], ["Al", 0.3509, 0.2639, 0.7014], ["Si", 0.6362, 0.9312, 0.7452], ["O", 0.9941, 0.8338, 0.6805], ["O", 0.3841, 0.6136, 0.8343], ["N", 0.5431, 0.0166, 0.9626], ["Al", 0.0789, 0.3545, 0.7599], ["O", 0.3038, 0.755, 0.8673], ["O", 0.9594, 0.0074, 0.7259], ["Si", 0.3313, 0.0055, 0.6979], ["O", 0.3425, 0.7116, 0.9636], ["Al", 0.1767, 0.6782, 0.9507], ["Al", 0.2254, 0.4672, 0.6591], ["Si", 0.5214, 0.3551, 0.6496], ["Si", 0.0469, 0.1024, 0.794], ["O", 0.115, 0.3056, 0.9618], ["Al", 0.8889, 0.9042, 0.7567], ["O", 0.3883, 0.3724, 0.7888], ["N", 0.0517, 0.0102, 0.9613], ["O", 0.712, 0.263, 0.7447], ["O", 0.3719, 0.5501, 0.8938], ["Si", 0.6618, 0.1711, 0.9492], ["N", 0.3082, 0.851, 0.6854], ["O", 0.863, 0.7933, 0.8612], ["N", 0.8147, 0.273, 0.6855], ["O", 0.2689, 0.9681, 0.7317], ["O", 0.6026, 0.5732, 0.8601], ["N", 0.1228, 0.4753, 0.6911], ["Si", 0.3887, 0.4149, 0.7552], ["O", 0.4572, 0.9176, 0.6337], ["O", 0.7306, 0.3792, 0.8658], ["Al", 0.6309, 0.4518, 0.882], ["O", 0.5738, 0.8957, 0.6801], ["O", 0.7355, 0.7424, 0.9101], ["Si", 0.5085, 0.3437, 0.9433], ["N", 0.0031, 0.6612, 0.8746], ["O", 0.1321, 0.7962, 0.6349], ["O", 0.1742, 0.2023, 0.9134], ["N", 0.2796, 0.6246, 0.638], ["O", 0.8877, 0.9827, 0.789], ["O", 0.912, 0.5102, 0.6674], ["O", 0.7705, 0.476, 0.7747], ["O", 0.9795, 0.2775, 0.731], ["O", 0.6536, 0.3215, 0.6388], ["Si", 0.823, 0.6371, 0.7836], ["O", 0.3507, 0.2465, 0.9608], ["Si", 0.261, 0.5023, 0.7122], ["Al", 0.6899, 0.6789, 0.9455], ["O", 0.9848, 0.4434, 0.7731], ["O", 0.1604, 0.6424, 0.8227], ["Al", 0.4478, 0.0515, 0.8147], ["O", 0.37, 0.2235, 0.6363], ["N", 0.8739, 0.053, 0.9067], ["O", 0.6625, 0.8622, 0.8322], ["O", 0.2004, 0.6679, 0.9148], ["O", 0.1892, 0.0759, 0.8751], ["O", 0.8524, 0.7215, 0.6343], ["Al", 0.9918, 0.3515, 0.9456], ["Al", 0.3092, 0.2792, 0.8195], ["N", 0.6644, 0.6633, 0.6901], ["N", 0.857, 0.7279, 0.7537], ["N", 0.2599, 0.4556, 0.7472], ["O", 0.5597, 0.5057, 0.9582], ["Al", 0.3594, 0.6956, 0.8981], ["O", 0.4274, 0.8667, 0.818], ["O", 0.7871, 0.5575, 0.9035], ["Si", 0.0124, 0.8398, 0.6467], ["Al", 0.4245, 0.5299, 0.8609], ["Al", 0.3148, 0.2521, 0.8888], ["O", 0.9201, 0.5001, 0.7247], ["O", 0.737, 0.0579, 0.7228], ["O", 0.3626, 0.1433, 0.8288]]}, "structure_after_r2scan": {"lattice_angstrom": [[9.567, 5.524, 0.0], [-9.567, 5.524, 0.0], [0.0, 0.0, 47.069]], "sites_fractional": [["Ga", 0.9915, 0.4805, 0.5963], ["Ga", 0.1571, 0.8234, 0.5938], ["Ga", 0.0035, 0.9983, 0.5957], ["Ga", 0.1671, 0.3272, 0.5962], ["Ga", 0.3247, 0.6509, 0.599], ["Ga", 0.3335, 0.1668, 0.5966], ["Ga", 0.5037, 0.4977, 0.5967], ["Ga", 0.6651, 0.8289, 0.5939], ["Ga", 0.492, 0.9867, 0.5953], ["Ga", 0.6639, 0.3276, 0.5954], ["Ga", 0.8306, 0.666, 0.5944], ["Ga", 0.8233, 0.1628, 0.601], ["N", 0.1585, 0.6555, 0.5828], ["N", 0.3279, 0.9947, 0.5839], ["N", 0.1698, 0.1653, 0.5817], ["N", 0.3345, 0.4933, 0.5831], ["N", 0.4933, 0.8215, 0.582], ["N", 0.5005, 0.3289, 0.5818], ["N", 0.6664, 0.665, 0.5811], ["N", 0.8338, 0.9996, 0.5839], ["N", 0.6589, 0.1589, 0.5832], ["N", 0.8307, 0.4968, 0.5835], ["N", 0.9962, 0.8281, 0.5806], ["N", 0.9998, 0.3212, 0.582], ["Ga", 0.1659, 0.6644, 0.5414], ["Ga", 0.333, 0.0003, 0.5413], ["Ga", 0.1674, 0.1674, 0.5409], ["Ga", 0.3335, 0.4994, 0.5417], ["Ga", 0.4985, 0.8309, 0.541], ["Ga", 0.5, 0.3331, 0.5409], ["Ga", 0.6663, 0.6664, 0.5403], ["Ga", 0.8341, 0.0014, 0.542], ["Ga", 0.6666, 0.1657, 0.5415], ["Ga", 0.8335, 0.5, 0.5412], ["Ga", 0.9995, 0.8332, 0.5401], ["Ga", 0.0002, 0.331, 0.5412], ["N", 0.0, 0.5, 0.5273], ["N", 0.1667, 0.8333, 0.5273], ["N", 0.0, 0.0, 0.5273], ["N", 0.1667, 0.3333, 0.5273], ["N", 0.3333, 0.6667, 0.5273], ["N", 0.3333, 0.1667, 0.5273], ["N", 0.5, 0.5, 0.5273], ["N", 0.6667, 0.8333, 0.5273], ["N", 0.5, 0.0, 0.5273], ["N", 0.6667, 0.3333, 0.5273], ["N", 0.8333, 0.6667, 0.5273], ["N", 0.8333, 0.1667, 0.5273], ["Ga", 0.0, 0.5, 0.4857], ["Ga", 0.1667, 0.8333, 0.4857], ["Ga", 0.0, 0.0, 0.4857], ["Ga", 0.1667, 0.3333, 0.4857], ["Ga", 0.3333, 0.6667, 0.4857], ["Ga", 0.3333, 0.1667, 0.4857], ["Ga", 0.5, 0.5, 0.4857], ["Ga", 0.6667, 0.8333, 0.4857], ["Ga", 0.5, 0.0, 0.4857], ["Ga", 0.6667, 0.3333, 0.4857], ["Ga", 0.8333, 0.6667, 0.4857], ["Ga", 0.8333, 0.1667, 0.4857], ["N", 0.1667, 0.6667, 0.4721], ["N", 0.3333, 1.0, 0.4721], ["N", 0.1667, 0.1667, 0.4721], ["N", 0.3333, 0.5, 0.4721], ["N", 0.5, 0.8333, 0.4721], ["N", 0.5, 0.3333, 0.4721], ["N", 0.6667, 0.6667, 0.4721], ["N", 0.8333, 1.0, 0.4721], ["N", 0.6667, 0.1667, 0.4721], ["N", 0.8333, 0.5, 0.4721], ["N", 0.0, 0.8333, 0.4721], ["N", 1.0, 0.3333, 0.4721], ["Ga", 0.1667, 0.6667, 0.4306], ["Ga", 0.3333, 1.0, 0.4306], ["Ga", 0.1667, 0.1667, 0.4306], ["Ga", 0.3333, 0.5, 0.4306], ["Ga", 0.5, 0.8333, 0.4306], ["Ga", 0.5, 0.3333, 0.4306], ["Ga", 0.6667, 0.6667, 0.4306], ["Ga", 0.8333, 1.0, 0.4306], ["Ga", 0.6667, 0.1667, 0.4306], ["Ga", 0.8333, 0.5, 0.4306], ["Ga", 0.0, 0.8333, 0.4306], ["Ga", 1.0, 0.3333, 0.4306], ["N", 0.0, 0.5, 0.417], ["N", 0.1667, 0.8333, 0.417], ["N", 0.0, 0.0, 0.417], ["N", 0.1667, 0.3333, 0.417], ["N", 0.3333, 0.6667, 0.417], ["N", 0.3333, 0.1667, 0.417], ["N", 0.5, 0.5, 0.417], ["N", 0.6667, 0.8333, 0.417], ["N", 0.5, 0.0, 0.417], ["N", 0.6667, 0.3333, 0.417], ["N", 0.8333, 0.6667, 0.417], ["N", 0.8333, 0.1667, 0.417], ["Ga", 0.0, 0.5, 0.3754], ["Ga", 0.1667, 0.8333, 0.3754], ["Ga", 0.0, 0.0, 0.3754], ["Ga", 0.1667, 0.3333, 0.3754], ["Ga", 0.3333, 0.6667, 0.3754], ["Ga", 0.3333, 0.1667, 0.3754], ["Ga", 0.5, 0.5, 0.3754], ["Ga", 0.6667, 0.8333, 0.3754], ["Ga", 0.5, 0.0, 0.3754], ["Ga", 0.6667, 0.3333, 0.3754], ["Ga", 0.8333, 0.6667, 0.3754], ["Ga", 0.8333, 0.1667, 0.3754], ["N", 0.1667, 0.6667, 0.3618], ["N", 0.3333, 1.0, 0.3618], ["N", 0.1667, 0.1667, 0.3618], ["N", 0.3333, 0.5, 0.3618], ["N", 0.5, 0.8333, 0.3618], ["N", 0.5, 0.3333, 0.3618], ["N", 0.6667, 0.6667, 0.3618], ["N", 0.8333, 1.0, 0.3618], ["N", 0.6667, 0.1667, 0.3618], ["N", 0.8333, 0.5, 0.3618], ["N", 0.0, 0.8333, 0.3618], ["N", 1.0, 0.3333, 0.3618], ["H", 0.3333, 1.0, 0.3401], ["H", 0.1667, 0.1667, 0.3401], ["H", 0.3333, 0.5, 0.3401], ["H", 0.5, 0.8333, 0.3401], ["H", 0.6667, 0.6667, 0.3401], ["H", 0.6667, 0.1667, 0.3401], ["H", 0.8333, 0.5, 0.3401], ["H", 0.0, 0.8333, 0.3401], ["H", 1.0, 0.3333, 0.3401], ["Ga", 0.0054, 0.5074, 0.0019], ["Ga", 0.1663, 0.8386, 0.0002], ["Ga", 0.0053, 0.0049, 0.9994], ["Ga", 0.1629, 0.3384, 0.0009], ["Ga", 0.3395, 0.6763, 0.0024], ["Ga", 0.3378, 0.1765, 0.0005], ["Ga", 0.5078, 0.5053, 0.9994], ["Ga", 0.6715, 0.8404, 0.9969], ["Ga", 0.5042, 0.0069, 0.0006], ["Ga", 0.6658, 0.336, 0.998], ["Ga", 0.842, 0.6774, 0.0008], ["Ga", 0.8321, 0.1733, 0.0017], ["N", 0.1713, 0.6728, 0.0151], ["N", 0.3351, 0.0077, 0.0128], ["N", 0.171, 0.1757, 0.0137], ["N", 0.3376, 0.5038, 0.0115], ["N", 0.5073, 0.84, 0.0145], ["N", 0.5044, 0.3404, 0.0138], ["N", 0.6706, 0.6723, 0.0128], ["N", 0.8369, 0.0066, 0.0121], ["N", 0.6687, 0.1756, 0.015], ["N", 0.8344, 0.5045, 0.0118], ["N", 0.0022, 0.8401, 0.0155], ["N", 0.9999, 0.3383, 0.015], ["Ga", 0.1673, 0.6679, 0.0559], ["Ga", 0.3335, 0.0008, 0.0548], ["Ga", 0.167, 0.1671, 0.0551], ["Ga", 0.3342, 0.5002, 0.0548], ["Ga", 0.5021, 0.8349, 0.0553], ["Ga", 0.501, 0.3342, 0.0552], ["Ga", 0.6673, 0.6681, 0.0546], ["Ga", 0.8334, 0.0, 0.0544], ["Ga", 0.6667, 0.168, 0.0556], ["Ga", 0.8326, 0.5001, 0.0546], ["Ga", 0.0004, 0.8342, 0.0558], ["Ga", 0.9997, 0.3335, 0.0559], ["N", 0.0, 0.5, 0.0688], ["N", 0.1667, 0.8333, 0.0688], ["N", 0.0, 0.0, 0.0688], ["N", 0.1667, 0.3333, 0.0688], ["N", 0.3333, 0.6667, 0.0688], ["N", 0.3333, 0.1667, 0.0688], ["N", 0.5, 0.5, 0.0688], ["N", 0.6667, 0.8333, 0.0688], ["N", 0.5, 0.0, 0.0688], ["N", 0.6667, 0.3333, 0.0688], ["N", 0.8333, 0.6667, 0.0688], ["N", 0.8333, 0.1667, 0.0688], ["Ga", 0.0, 0.5, 0.1104], ["Ga", 0.1667, 0.8333, 0.1104], ["Ga", 0.0, 0.0, 0.1104], ["Ga", 0.1667, 0.3333, 0.1104], ["Ga", 0.3333, 0.6667, 0.1104], ["Ga", 0.3333, 0.1667, 0.1104], ["Ga", 0.5, 0.5, 0.1104], ["Ga", 0.6667, 0.8333, 0.1104], ["Ga", 0.5, 0.0, 0.1104], ["Ga", 0.6667, 0.3333, 0.1104], ["Ga", 0.8333, 0.6667, 0.1104], ["Ga", 0.8333, 0.1667, 0.1104], ["N", 0.1667, 0.6667, 0.124], ["N", 0.3333, 1.0, 0.124], ["N", 0.1667, 0.1667, 0.124], ["N", 0.3333, 0.5, 0.124], ["N", 0.5, 0.8333, 0.124], ["N", 0.5, 0.3333, 0.124], ["N", 0.6667, 0.6667, 0.124], ["N", 0.8333, 1.0, 0.124], ["N", 0.6667, 0.1667, 0.124], ["N", 0.8333, 0.5, 0.124], ["N", 0.0, 0.8333, 0.124], ["N", 1.0, 0.3333, 0.124], ["Ga", 0.1667, 0.6667, 0.1655], ["Ga", 0.3333, 1.0, 0.1655], ["Ga", 0.1667, 0.1667, 0.1655], ["Ga", 0.3333, 0.5, 0.1655], ["Ga", 0.5, 0.8333, 0.1655], ["Ga", 0.5, 0.3333, 0.1655], ["Ga", 0.6667, 0.6667, 0.1655], ["Ga", 0.8333, 1.0, 0.1655], ["Ga", 0.6667, 0.1667, 0.1655], ["Ga", 0.8333, 0.5, 0.1655], ["Ga", 0.0, 0.8333, 0.1655], ["Ga", 1.0, 0.3333, 0.1655], ["N", 0.0, 0.5, 0.1791], ["N", 0.1667, 0.8333, 0.1791], ["N", 0.0, 0.0, 0.1791], ["N", 0.1667, 0.3333, 0.1791], ["N", 0.3333, 0.6667, 0.1791], ["N", 0.3333, 0.1667, 0.1791], ["N", 0.5, 0.5, 0.1791], ["N", 0.6667, 0.8333, 0.1791], ["N", 0.5, 0.0, 0.1791], ["N", 0.6667, 0.3333, 0.1791], ["N", 0.8333, 0.6667, 0.1791], ["N", 0.8333, 0.1667, 0.1791], ["Ga", 0.0, 0.5, 0.2207], ["Ga", 0.1667, 0.8333, 0.2207], ["Ga", 0.0, 0.0, 0.2207], ["Ga", 0.1667, 0.3333, 0.2207], ["Ga", 0.3333, 0.6667, 0.2207], ["Ga", 0.3333, 0.1667, 0.2207], ["Ga", 0.5, 0.5, 0.2207], ["Ga", 0.6667, 0.8333, 0.2207], ["Ga", 0.5, 0.0, 0.2207], ["Ga", 0.6667, 0.3333, 0.2207], ["Ga", 0.8333, 0.6667, 0.2207], ["Ga", 0.8333, 0.1667, 0.2207], ["N", 0.1667, 0.6667, 0.2343], ["N", 0.3333, 1.0, 0.2343], ["N", 0.1667, 0.1667, 0.2343], ["N", 0.3333, 0.5, 0.2343], ["N", 0.5, 0.8333, 0.2343], ["N", 0.5, 0.3333, 0.2343], ["N", 0.6667, 0.6667, 0.2343], ["N", 0.8333, 1.0, 0.2343], ["N", 0.6667, 0.1667, 0.2343], ["N", 0.8333, 0.5, 0.2343], ["N", 0.0, 0.8333, 0.2343], ["N", 1.0, 0.3333, 0.2343], ["H", 0.3333, 1.0, 0.256], ["H", 0.1667, 0.1667, 0.256], ["H", 0.3333, 0.5, 0.256], ["H", 0.5, 0.8333, 0.256], ["H", 0.6667, 0.6667, 0.256], ["H", 0.6667, 0.1667, 0.256], ["H", 0.8333, 0.5, 0.256], ["H", 0.0, 0.8333, 0.256], ["H", 1.0, 0.3333, 0.256], ["O", 0.3138, 0.9407, 0.9068], ["O", 0.3742, 0.6569, 0.7048], ["Si", 0.4258, 0.8189, 0.7008], ["N", 0.3246, 0.4191, 0.6901], ["O", 0.3422, 0.343, 0.8554], ["O", 0.635, 0.7999, 0.6347], ["Al", 0.0427, 0.9883, 0.697], ["Al", 0.6644, 0.1703, 0.7118], ["Al", 0.0409, 0.7044, 0.8368], ["O", 0.5149, 0.0927, 0.8678], ["N", 0.9352, 0.3527, 0.9089], ["O", 0.1108, 0.0351, 0.7712], ["N", 0.2326, 0.085, 0.6867], ["Al", 0.7116, 0.7317, 0.8379], ["Si", 0.8403, 0.182, 0.8972], ["O", 0.0467, 0.5078, 0.9633], ["Si", 0.7998, 0.3475, 0.6544], ["Al", 0.4859, 0.9982, 0.8979], ["O", 0.8254, 0.2222, 0.9626], ["Al", 0.2725, 0.0841, 0.7577], ["N", 0.5237, 0.5106, 0.7353], ["N", 0.5209, 0.8517, 0.9092], ["Al", 0.6946, 0.6726, 0.73], ["O", 0.72, 0.0644, 0.6346], ["N", 0.1263, 0.7985, 0.9619], ["Al", 0.6773, 0.6722, 0.6522], ["N", 0.6304, 0.1112, 0.8172], ["O", 0.8541, 0.7207, 0.9609], ["Si", 0.5964, 0.9205, 0.6466], ["O", 0.3312, 0.246, 0.7398], ["Si", 0.9476, 0.4365, 0.6955], ["O", 0.6221, 0.9378, 0.7791], ["N", 0.5558, 0.5058, 0.6346], ["O", 0.6748, 0.1373, 0.9148], ["Si", 0.1941, 0.0369, 0.8408], ["O", 0.7249, 0.651, 0.8079], ["Al", 0.2673, 0.7713, 0.6499], ["O", 0.4915, 0.1078, 0.7004], ["Al", 0.9105, 0.1283, 0.7095], ["N", 0.6488, 0.8118, 0.9568], ["Si", 0.0189, 0.8497, 0.9481], ["N", 0.4703, 0.885, 0.734], ["Al", 0.1695, 0.1851, 0.9494], ["N", 0.5175, 0.3571, 0.6851], ["Al", 0.5033, 0.8444, 0.9486], ["N", 0.4831, 0.336, 0.9072], ["Si", 0.8286, 0.4044, 0.7532], ["N", 0.0602, 0.9955, 0.6327], ["N", 0.1253, 0.1214, 0.8247], ["Si", 0.3183, 0.7137, 0.8345], ["Al", 0.1576, 0.1553, 0.6534], ["O", 0.0664, 0.2492, 0.7876], ["O", 0.1618, 0.8809, 0.8376], ["N", 0.0124, 0.8515, 0.9112], ["O", 0.168, 0.31, 0.6367], ["O", 0.3679, 0.024, 0.779], ["Al", 0.8866, 0.4694, 0.8881], ["N", 0.6262, 0.2998, 0.9574], ["Si", 0.6144, 0.9518, 0.8129], ["Al", 0.0792, 0.6096, 0.7867], ["Al", 0.7071, 0.8848, 0.9146], ["O", 0.8813, 0.3411, 0.6258], ["Al", 0.6738, 0.1976, 0.8513], ["O", 0.2064, 0.7213, 0.7657], ["O", 0.8128, 0.1838, 0.8643], ["O", 0.9612, 0.6598, 0.8026], ["Al", 0.3312, 0.8796, 0.7549], ["O", 0.0165, 0.122, 0.6803], ["Si", 0.5145, 0.5034, 0.6979], ["Si", 0.8799, 0.721, 0.8903], ["Al", 0.0313, 0.0298, 0.8992], ["O", 0.6969, 0.8257, 0.7428], ["Al", 0.1728, 0.7912, 0.8928], ["Al", 0.3434, 0.2593, 0.7013], ["Si", 0.6289, 0.9248, 0.7453], ["O", 0.9887, 0.8298, 0.6804], ["O", 0.3776, 0.6083, 0.8343], ["N", 0.5425, 0.0141, 0.9622], ["Al", 0.0691, 0.3473, 0.7596], ["O", 0.3001, 0.7536, 0.8671], ["O", 0.9517, 0.0002, 0.7261], ["Si", 0.3249, 0.0012, 0.6976], ["O", 0.341, 0.7097, 0.9633], ["Al", 0.175, 0.6752, 0.9503], ["Al", 0.2167, 0.4609, 0.6591], ["Si", 0.515, 0.3513, 0.6497], ["Si", 0.0386, 0.0956, 0.7941], ["O", 0.1147, 0.3032, 0.9614], ["Al", 0.8832, 0.8973, 0.7572], ["O", 0.3793, 0.3676, 0.7887], ["N", 0.0502, 0.0075, 0.9608], ["O", 0.7032, 0.2557, 0.7446], ["O", 0.3657, 0.5471, 0.8935], ["Si", 0.6619, 0.1688, 0.9489], ["N", 0.3007, 0.8459, 0.6852], ["O", 0.8592, 0.7885, 0.8609], ["N", 0.8054, 0.267, 0.6851], ["O", 0.2618, 0.9636, 0.7312], ["O", 0.5981, 0.569, 0.8602], ["N", 0.1144, 0.4703, 0.6909], ["Si", 0.3791, 0.4093, 0.7551], ["O", 0.4488, 0.9092, 0.6333], ["O", 0.7276, 0.3753, 0.8653], ["Al", 0.6278, 0.4476, 0.8817], ["O", 0.5655, 0.8888, 0.6799], ["O", 0.7341, 0.7395, 0.9099], ["Si", 0.5071, 0.3407, 0.9429], ["N", 0.9988, 0.6565, 0.8745], ["O", 0.1259, 0.7918, 0.6346], ["O", 0.1712, 0.1973, 0.913], ["N", 0.269, 0.6164, 0.6373], ["O", 0.8796, 0.9737, 0.7897], ["O", 0.9049, 0.505, 0.6672], ["O", 0.76, 0.468, 0.7748], ["O", 0.9715, 0.2719, 0.7304], ["O", 0.6471, 0.3174, 0.6385], ["Si", 0.8148, 0.6299, 0.7837], ["O", 0.3496, 0.2436, 0.9606], ["Si", 0.2525, 0.4966, 0.7121], ["Al", 0.6887, 0.6762, 0.9451], ["O", 0.9759, 0.4373, 0.7727], ["O", 0.1555, 0.6382, 0.8223], ["Al", 0.4437, 0.048, 0.8135], ["O", 0.3648, 0.2208, 0.6358], ["N", 0.8714, 0.0479, 0.9057], ["O", 0.6573, 0.8576, 0.8324], ["O", 0.1959, 0.6652, 0.9145], ["O", 0.1856, 0.0709, 0.8746], ["O", 0.8475, 0.7196, 0.634], ["Al", 0.991, 0.349, 0.945], ["Al", 0.3057, 0.2746, 0.8195], ["N", 0.6583, 0.6574, 0.6903], ["N", 0.8489, 0.7203, 0.7537], ["N", 0.2504, 0.4494, 0.7469], ["O", 0.5589, 0.5027, 0.958], ["Al", 0.3548, 0.6934, 0.8976], ["O", 0.4215, 0.8616, 0.8175], ["O", 0.784, 0.5526, 0.9033], ["Si", 0.0073, 0.8365, 0.6467], ["Al", 0.4197, 0.5256, 0.8609], ["Al", 0.3119, 0.2455, 0.8884], ["O", 0.909, 0.4923, 0.7245], ["O", 0.7293, 0.0509, 0.7225], ["O", 0.3596, 0.1387, 0.8286]]}, "definitions": "The barrier for holes is the channel's valence edge less the insulator's, and that for electrons is the insulator's conduction edge less the channel's. By our own rule, the glass's valence edge passes over one filled level for every 20 anions, which in oxides usually puts it 0.2 to 0.7 eV under the highest, and with nitrogen can put it further. Its conduction edge passes over up to as many empty levels that are spread over fewer than ten atoms.", "run_times": ["r²SCAN and HSE06 on the channel's crystal (4 atoms): 11 s on 16 vCPUs (Intel Xeon).", "melt, quench and vibrations of the glass with PET-MAD, 6 runs (124 atoms): 3,126 to 3,215 s each on 4 vCPUs (AMD EPYC).", "r²SCAN relaxation of the glass in the DFT code, 6 runs (124 atoms): 217 to 723 s each on 16 vCPUs (AMD EPYC).", "levels of the glass in the DFT code, once with HSE06 and twice with dielectric-dependent PBE0, 6 runs (124 atoms): 172 to 326 s each on 16 vCPUs (AMD EPYC, Intel Xeon).", "melt and quench of the insulator on the channel with PET-MAD, 10 runs (312 atoms): 786 to 1,884 s each on 16 vCPUs (AMD EPYC, Intel Xeon).", "r²SCAN relaxation of the stack in the DFT code, 10 runs (402 atoms): 315 to 1,106 s each on 16 vCPUs (AMD EPYC, Intel Xeon)."]}